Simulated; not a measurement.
{"formula": "K2CuCl4·2H2O", "space_group": "P4_2/mnm", "property": "orbital make-up of the electronic states", "method": {"name": "r²SCAN+U (U = 3 eV on Cu), with Löwdin's projections of the states", "program": "our DFT code", "known_error": "In our tests on eleven compounds of Cr to Ni, VASP's U, which acts on other orbitals than our DFT code's, gave the d states 1 to 9 points more of the valence edge, in one made the lowest empty state another band's, and moved the d states' centre up by up to 0.4 eV and the anion's p down by up to 0.6 in the five where those were compared, while another choice of orbitals often changes a share by 10 to 60% of itself."}, "notes": ["Our DFT code projects the states on free atoms' orbitals, made orthogonal by Löwdin's method, and our own script averages over energy, so counts and shares are approximate.", "A shell's centre is the mean energy of the middle 80% of its filled states, over all its element's atoms, and its marks are the means around their 10% and 90% points. Its count includes its share of the bonds, so a formally empty shell has one too.", "What a shell has below the lowest energy that is counted, as in the 2s bands of N, O and F, is left out, so its count can be short.", "Energies are from the valence-band top, and states are counted down to −12 eV, or −17 for K 3p. A shell may have gaps between its marks, so its centre is a mean and needn't be a level. Weight in a distant band can pull a mark far out, and the centre too.", "The U lowers the filled states of the shell that it acts on and raises the empty ones, so these figures depend on its size.", "The shares of the highest filled and the lowest empty state are means over any states that are degenerate with them. Those within 0.3 eV can differ, since a flatter band nearby can outweigh that state.", "The rest of the states lies in shells that aren't named, such as most elements' outer s, or in no orbital, as between the atoms. Most metals' empty p shells aren't projected on, so their neighbours' counts and shares take in part of that weight.", "The remaining notes are on the crystal's structure and ground state.", "In our tests on five chlorides and bromides, the gap in r²SCAN with a U was up to 1.5 eV too narrow.", "r²SCAN+U can choose the wrong magnetic order, or give one to a crystal that really has none."], "caution": "The crystal's structure or ground state is in some doubt; see the notes after the results.", "values": {"filled_shells": {"K 3p": {"electrons_per_atom": 6.0, "centre_eV": -11.77, "lower_mark_eV": -11.8, "upper_mark_eV": -11.7}, "Cu 3d": {"electrons_per_atom": 9.2, "centre_eV": -3.44, "lower_mark_eV": -5.0, "upper_mark_eV": -1.4}, "O 2p": {"electrons_per_atom": 5.1, "centre_eV": -4.81, "lower_mark_eV": -8.1, "upper_mark_eV": -1.3}, "H 1s": {"electrons_per_atom": 0.4, "centre_eV": -7.42, "lower_mark_eV": -8.1, "upper_mark_eV": -3.1}, "Cl 3p": {"electrons_per_atom": 5.7, "centre_eV": -1.26, "lower_mark_eV": -2.7, "upper_mark_eV": -0.6}}, "shares_within_0.3_eV_of_the_valence_band_top_percent": {"Cl 3p": 78, "Cu 3d": 12, "O 2p": 7, "the rest": 2}, "shares_within_0.3_eV_of_the_conduction_band_bottom_percent": {"Cu 3d": 65, "Cl 3p": 22, "O 2p": 8, "H 1s": 1, "the rest": 5}, "shares_of_the_highest_filled_state_percent": {"Cl 3p": 81, "Cu 3d": 12, "O 2p": 6, "the rest": 1}, "shares_of_the_lowest_empty_state_percent": {"Cu 3d": 62, "Cl 3p": 27, "O 2p": 6, "H 1s": 1, "the rest": 5}, "other_spins_edge_below_the_valence_band_top_eV": 0.27, "other_spins_edge_above_the_conduction_band_bottom_eV": 3.38, "top_and_bottom_have_opposite_spins": true}, "structure": {"cell": {"a": 7.428, "c": 7.885}, "sites": [["K", "4d", 0, 0.5, 0.25], ["Cu", "2a", 0, 0, 0], ["O", "4e", 0, 0, 0.2477], ["H", "8j", 0.0758, 0.0758, 0.3205], ["Cl", "4f", 0.217, 0.217, 0], ["Cl", "4g", 0.2757, 0.7243, 0]], "relaxed_in": "r²SCAN+U (U = 3 eV on Cu)", "starting_structure": "a measured one from the Crystallography Open Database"}, "ground_state": {"method": "r²SCAN+U", "program": "our DFT code", "energy_above_hull_meV_per_atom": 2, "magnetic_order": "ferromagnetic", "kind_of_order_is_decided_in_this_method": false}, "notes_on_the_results": {"notes": ["The highest energy at which K 3p holds most of the states is −11.64 eV, and the next band begins 3.45 eV above that.", "The remaining notes are on the crystal's structure and ground state.", "The magnetic order is undecided, since the lowest states are too close to rank with confidence.", "The gap depends on the order: in r²SCAN+U and on the same k-points, another state, with opposed spins and no net moment, has a gap that is 0.10 eV wider.", "The electrons with a U may settle in several states, and this is the lowest that a search found in this cell."]}, "run_times": {"this_property": ["Our DFT code, r²SCAN+U single point with density of states (26 atoms, 4×4×4 k-mesh, 448-point k-mesh for the density of states, spin-polarised): 1.8 min on 16 vCPUs (AMD EPYC)."]}}